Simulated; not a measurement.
{"formula": "CaMn4Al8", "space_group": "I4/mmm", "property": "Raman spectrum", "method": {"name": "harmonic modes at Γ, from force constants by displacements in r²SCAN", "program": "The DFT code, with our own scripts for the modes and their symmetries", "known_error": "In our tests on 8 metals, half of 23 measured Raman lines were met within 2.1%, but three were 13 to 15% off."}, "notes": ["The lines' areas aren't calculated.", "The magnetic order has less symmetry than the atoms, and the modes are averaged over its domains, so any splitting that it causes is left out.", "Scattering by magnons is left out.", "The k-points can move a metal's low modes far: in our tests a denser mesh raised one by half in one metal, and made a large imaginary one real in another.", "The remaining notes are on the crystal's structure and ground state.", "r²SCAN can give a metal moments that are too large, or that the real one lacks, and can choose the wrong order."], "caution": "Some of these results are doubtful; see the notes after them.", "structure": {"cell": {"a": 8.93, "c": 5.205}, "sites": [["Ca", "2a", 0, 0, 0], ["Mn", "8f", 0.25, 0.25, 0.25], ["Al", "8i", 0.3432, 0, 0], ["Al", "8j", 0.2719, 0.5, 0]], "relaxed_in": "r²SCAN", "starting_structure": "a calculated one from the Materials Project"}, "values": {"lines_allowed_by_symmetry": 8, "strongest_line_cm-1": null, "strongest_line_percent_of_area": null, "strongest_line_efficiency_1e-9_per_cm_per_sr": null, "total_efficiency_1e-9_per_cm_per_sr": null, "lines": [{"frequency_cm-1": 169, "symmetry": "Eg", "kinetic_energy_and_motion": "Al 100%"}, {"frequency_cm-1": 184, "symmetry": "B1g", "kinetic_energy_and_motion": "Al 100%"}, {"frequency_cm-1": 230, "symmetry": "A1g", "kinetic_energy_and_motion": "Al 100%"}, {"frequency_cm-1": 246, "symmetry": "B2g", "kinetic_energy_and_motion": "Al 100%"}, {"frequency_cm-1": 277, "symmetry": "A1g", "kinetic_energy_and_motion": "Al 100%"}, {"frequency_cm-1": 282, "symmetry": "Eg", "kinetic_energy_and_motion": "Al 100%"}, {"frequency_cm-1": 287, "symmetry": "B1g", "kinetic_energy_and_motion": "Al 100%"}, {"frequency_cm-1": 324, "symmetry": "B2g", "kinetic_energy_and_motion": "Al 100%"}], "optical_modes_by_where_symmetry_allows_them": {"Raman": "2A1g + 2B1g + 2B2g + 2Eg", "infrared": "4A2u + 7Eu", "neither Raman nor infrared": "A1u + 2A2g + 2B1u + 3B2u"}}, "ground_state": {"method": "r²SCAN", "program": "dft", "energy_above_hull_meV_per_atom": 16, "magnetic_order": "antiferromagnetic"}, "notes_on_the_results": {"notes": ["In r²SCAN the crystal has no gap, so any laser would be in resonance.", "A separate calculation of its harmonic spectrum, by frozen waves, found no imaginary mode at its own wavevectors.", "The remaining notes are on the crystal's structure and ground state.", "A non-collinear magnetic order, of which none was calculated, is likely to be lower.", "In its magnetic order, a distortion strains the crystal by up to 0.3% and shifts atoms by up to 0.05 Å, which is averaged out in the structure that is given."]}, "run_times": {"this_property": ["r²SCAN finite-difference Γ-point phonons with their ground state (26 atoms, 243 k-points, spin-polarised): 3.1 h on 16 vCPUs (AMD EPYC)."]}}